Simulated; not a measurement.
{"title": "On SnF₄(001), one Sn atom takes 2 OCH₃ in exchange for the surface's halide", "sort": "ligand exchange", "process": "A model of a step in thermal atomic layer etching. Materials and reagents are varied systematically, so this pair needn't be a known or workable etch.", "surface": "SnF₄(001). The reacting atom is one of the top Sn atoms, chosen for its low coordination. It starts with 6 F as neighbours, of which 2 F are terminal.", "notation": "Each energy is that of its equation's right side less the left, so it's negative where energy is released. What isn't in square brackets is a gas.", "series": [{"series": "On fluorides and fluorinated surfaces, a metal atom takes 2 OCH₃ in exchange for the surface's halide", "what_changes": "the surface", "here": "SnF₄(001)"}, {"series": "On SnF₄(001), one Sn atom takes 2 of an anionic ligand in exchange for the surface's halide", "what_changes": "the ligand", "here": "OCH₃"}, {"series": "On SnF₄(001), one Sn atom takes one OCH₃ after another", "what_changes": "their number", "here": 2}], "method": {"slab": "The slab was cut from the crystal, at r²SCAN+rVV10's lattice, as a stoichiometric and nonpolar one whose ending the learned potential PET-MAD chose. Both its sides were relaxed in r²SCAN+rVV10 before its lowest atoms were held. For this record DFT relaxed all but the 40 held atoms of the slab's 150 (Sn₃₀F₁₂₀), in a periodic cell of 12.84 by 12.84 Å at 90° (1.65 nm²) that is 30 Å high.", "dft": "Plane-wave PAW DFT in our DFT code, with a cutoff of 570 eV (around which the plane waves fade out), the Γ point alone, Gaussian smearing of 0.02 eV and a dipole correction. Each gas is one molecule in a box, at the same cutoff. Structures were converged on r²SCAN+rVV10's own forces, to 0.03 eV/Å unless a doubt says otherwise, by our optimiser, in which a learned potential only chooses the next point. Each energy is then a single point with a search for lower electronic states, magnetic ones included. The values in HSE06-D3(BJ), rev-vdW-DF2, RPBE and ωB97M-V are such single points on r²SCAN+rVV10's structures, and not those methods' own minima or saddles. RPBE has no dispersion term, so can put a state that dispersion binds, as it does a large adsorbed molecule, far too high.", "search": "Each changed surface was searched with the potential PET-MAD-S 1.6, learned from r²SCAN without spin, with D3(BJ) added, in 144 to 480 relaxations from random starts, short hot dynamics, ligands placed anew and hops of anions. Only forms in which every ligand is whole and bonded to the reacting atom, and no other metal atom has moved by over 1.6 Å, were counted. Those counts include a deeper search, from new starts and with more moves of anions, for the surface with 2 OCH₃ on its Sn atom and 2 F fewer and the surface without its Sn atom and 4 F. The vacancy was also searched without the limit on moves, which gained 0.1 eV at most. Molecules' shapes and spins were searched with the learned potential OrbMol-v2. DFT relaxed the lowest one or few of each, and its own lowest is given. A lower form may exist.", "crystal": "The bulk crystal is SnF₄ in the space group I4/mmm, relaxed in r²SCAN+rVV10, with a 6×6×7 mesh of k-points."}, "known_errors": ["This sort missed our check against the temperatures at which chlorosilanes and TiCl₄ begin to etch fluoride powders, which tests only an order. Over 17 cases, the energy of an atom's whole removal from one flat face in r²SCAN+rVV10 put 28 of 38 like pairs (74%) in the measured order, where the mark was 75% and chance gives 50%. Those cases rest on seven slabs, and no other ligand or sort of surface was tested.", "A search with twice the effort and another seed led DFT to a form of one of the changed surfaces over 0.1 eV lower in 11 of 46 repeated cases (by up to 1.33 eV). Those repeats were made without any deeper search. On halides, slabs with 1.5 to 2.1 times the atoms changed 12 cases' energies by 0.076 eV on average (2.1% of their mean size), and by at most 0.22. VASP, on the same structures and where it found the same total moments, changed 26 cases' energies by 0.035 eV on average (1.3% of their mean size), and by at most 0.18. A finer k-mesh changed 24 cases' energies by 0.007 eV on average (0.2% of their mean size), and by at most 0.08.", "With two or more ligands on the atom, one search alone can miss a far lower form. ", "Molecules and crystals passed our check of the changes between like cases, against measured or tabulated enthalpies, which include the vibrations that these energies lack. r²SCAN+rVV10's mean errors, with their shares of the enthalpies' mean size, were 0.17 eV (5%) for 19 sublimations of halides, 0.10 eV (9%) for 13 gaseous dimers and adducts, 0.31 eV (33%) for 9 gas reactions that each exchange two to four F for Cl (half of it from InF₃ alone) and 0.33 eV (35%) for 4 reactions that form gaseous acetylacetonates. In the first two groups its values mostly lie above the enthalpies. On r²SCAN+rVV10's structures the four shares were 4, 8, 50 and 52% in HSE06-D3(BJ); 11, 10, 39 and 46% in rev-vdW-DF2; 43, 42, 41 and 53% in RPBE; 4, 5, 35 and 24% in ωB97M-V.", "Energies are electronic ones, extrapolated to no smearing, with no zero-point, thermal or entropy terms and no spin–orbit coupling. They hold for this slab and coverage, and the slab's size wasn't varied for this case.", "These are differences between minima. No barrier was calculated, nor any decomposition of the ligands, and each gas is the one written molecule, though some would condense or form larger ones."], "values": [{"quantity": "energy to take up the last ligand from its acid", "definition": "[the surface with 1 OCH₃ on its Sn atom and 1 F fewer] + CH₃OH → [the surface with 2 OCH₃ on its Sn atom and 2 F fewer] + HF", "eV": {"r²SCAN+rVV10": 0.18, "HSE06-D3(BJ)": 0.2, "rev-vdW-DF2": 0.05, "RPBE": 0.4, "ωB97M-V": 0.12}, "agreement": "The 4 methods with dispersion agree on the sign, and span 0.15 eV, or 83% of r²SCAN+rVV10's value. RPBE, without dispersion, has the same sign as r²SCAN+rVV10."}, {"quantity": "energy for the atom to leave with its ligands", "definition": "[the surface with 2 OCH₃ on its Sn atom and 2 F fewer] → [the surface without its Sn atom and 4 F] + SnF₂(OCH₃)₂", "eV": {"r²SCAN+rVV10": 4.82, "HSE06-D3(BJ)": 4.26, "rev-vdW-DF2": 3.63, "RPBE": 1.37, "ωB97M-V": 4.6}, "agreement": "The 4 methods with dispersion agree on the sign, and span 1.19 eV, or 25% of r²SCAN+rVV10's value. RPBE, without dispersion, has the same sign as r²SCAN+rVV10."}, {"quantity": "energy for the atom to leave as its plain halide", "definition": "[the starting surface] → [the surface without its Sn atom and 4 F] + SnF₄", "eV": {"r²SCAN+rVV10": 4.56, "HSE06-D3(BJ)": 4.04, "rev-vdW-DF2": 3.28, "RPBE": 1.47, "ωB97M-V": 4.3}, "agreement": "The 4 methods with dispersion agree on the sign, and span 1.28 eV, or 28% of r²SCAN+rVV10's value. RPBE, without dispersion, has the same sign as r²SCAN+rVV10."}, {"quantity": "energy of the whole removal from this site", "definition": "[the starting surface] + 2 CH₃OH → [the surface without its Sn atom and 4 F] + SnF₂(OCH₃)₂ + 2 HF", "eV": {"r²SCAN+rVV10": 5.06, "HSE06-D3(BJ)": 4.48, "rev-vdW-DF2": 3.69, "RPBE": 2.04, "ωB97M-V": 4.76}, "agreement": "The 4 methods with dispersion agree on the sign, and span 1.37 eV, or 27% of r²SCAN+rVV10's value. RPBE, without dispersion, has the same sign as r²SCAN+rVV10."}, {"quantity": "energy of the whole removal from the bulk crystal", "definition": "[one Sn atom's share of the bulk crystal] + 2 CH₃OH → SnF₂(OCH₃)₂ + 2 HF", "eV": {"r²SCAN+rVV10": 2.63, "HSE06-D3(BJ)": 2.18, "rev-vdW-DF2": 1.88, "RPBE": 0.87, "ωB97M-V": 2.43}, "agreement": "The 4 methods with dispersion agree on the sign, and span 0.75 eV, or 29% of r²SCAN+rVV10's value. RPBE, without dispersion, has the same sign as r²SCAN+rVV10."}, {"quantity": "energy to take up the last ligand from another reagent", "definition": "[the surface with 1 OCH₃ on its Sn atom and 1 F fewer] + Si(CH₃)₃(OCH₃) → [the surface with 2 OCH₃ on its Sn atom and 2 F fewer] + SiF(CH₃)₃", "eV": {"r²SCAN+rVV10": -0.37, "HSE06-D3(BJ)": -0.31, "rev-vdW-DF2": -0.46, "RPBE": -0.21, "ωB97M-V": -0.39}, "agreement": "The 4 methods with dispersion agree on the sign, and span 0.15 eV, or 41% of r²SCAN+rVV10's value. RPBE, without dispersion, has the same sign as r²SCAN+rVV10."}, {"quantity": "energy of the whole removal from this site by that reagent", "definition": "[the starting surface] + 2 Si(CH₃)₃(OCH₃) → [the surface without its Sn atom and 4 F] + SnF₂(OCH₃)₂ + 2 SiF(CH₃)₃", "eV": {"r²SCAN+rVV10": 3.97, "HSE06-D3(BJ)": 3.46, "rev-vdW-DF2": 2.68, "RPBE": 0.81, "ωB97M-V": 3.73}, "agreement": "The 4 methods with dispersion agree on the sign, and span 1.29 eV, or 32% of r²SCAN+rVV10's value. RPBE, without dispersion, has the same sign as r²SCAN+rVV10."}], "states": {"about": "All of these are r²SCAN+rVV10's, unless a key names another method. An atom's number is its place in the cell, and a bonded neighbour is any atom within about 1.3 times the sum of the covalent radii. A slab's gap and edges are those of the whole thin slab at its k-points, surface states and underside included, so they aren't the material's own. Where a molecule has no bound empty level, its LUMO is a state of its box. The dipole is the whole cell's, and is positive where its positive end is on top. Numbers differ from state to state. Positions are those of the reacting atom, its ligands and their bonded neighbours, or of the atoms around a vacancy, with the vacuum along +z.", "each": [{"state": "the starting surface", "formula": "Sn₃₀F₁₂₀", "bonded_neighbours_Å": {"Sn13": "F79 1.87, F80 1.89, F78 2.03, F83 2.03, F117 2.03, F92 2.03"}, "bonds_that_tie_it_to_the_surface_Å": {"Sn13": [2.03, 2.03, 2.03, 2.03]}, "bader_charges_e": {"Sn13": 2.87}, "gap_eV": {"r²SCAN+rVV10": 4.47, "HSE06-D3(BJ)": 5.94}, "band_edges_from_the_vacuum_eV": {"r²SCAN+rVV10": {"highest_filled": -11.32, "lowest_empty": -6.85}, "HSE06-D3(BJ)": {"highest_filled": -12.55, "lowest_empty": -6.61}}, "dipole_e_Å": 0.0, "positions_Å": "Sn13 6.42 0.00 15.54; F78 7.06 1.93 15.56; F79 6.42 0.00 17.41; F80 6.42 0.00 13.65; F83 8.35 -0.64 15.56; F92 5.78 -1.93 15.56; F117 4.49 0.64 15.56"}, {"state": "the surface with 1 OCH₃ on its Sn atom and 1 F fewer", "formula": "Sn₃₀CH₃OF₁₁₉", "other_starts_relaxed_by_dft_lie_higher_by_eV": [0.0, 0.03, 0.03], "bonded_neighbours_Å": {"Sn13": "F79 1.89, F78 2.05, F116 2.05, F82 2.06, F91 2.07, O150 1.91"}, "bonds_that_tie_it_to_the_surface_Å": {"Sn13": [2.05, 2.05, 2.06, 2.07]}, "ligands'_bonds_to_metal_atoms_Å": ["OCH₃: O150–Sn13 1.91"], "rise_from_its_starting_place_Å": 0.08, "bader_charges_e": {"Sn13": 2.76, "O150": -1.11, "sum over the ligands": -0.49}, "gap_eV": {"r²SCAN+rVV10": 1.88, "HSE06-D3(BJ)": 3.03}, "dipole_e_Å": 0.35}, {"state": "the surface with 2 OCH₃ on its Sn atom and 2 F fewer", "formula": "Sn₃₀C₂H₆O₂F₁₁₈", "other_starts_relaxed_by_dft_lie_higher_by_eV": [0.02, 0.02, 0.03, 0.08], "bonded_neighbours_Å": {"Sn13": "F79 1.89, F78 2.06, F90 2.08, F115 2.11, O149 1.92, O154 2.12"}, "bonds_that_tie_it_to_the_surface_Å": {"Sn13": [2.06, 2.08, 2.11]}, "ligands'_bonds_to_metal_atoms_Å": ["OCH₃: O149–Sn13 1.92", "OCH₃: O154–Sn4 2.07, O154–Sn13 2.12"], "rise_from_its_starting_place_Å": 0.23, "bader_charges_e": {"Sn13": 2.72, "O149": -1.13, "O154": -1.19, "sum over the ligands": -1.1}, "gap_eV": {"r²SCAN+rVV10": 1.93, "HSE06-D3(BJ)": 3.08}, "band_edges_from_the_vacuum_eV": {"r²SCAN+rVV10": {"highest_filled": -8.12, "lowest_empty": -6.18}, "HSE06-D3(BJ)": {"highest_filled": -9.02, "lowest_empty": -5.94}}, "dipole_e_Å": 0.6, "positions_Å": "Sn4 10.23 -1.25 15.67; Sn13 6.48 0.00 15.77; F78 6.93 2.01 15.65; F79 6.69 -0.09 13.89; F90 5.90 -2.00 15.67; F115 4.49 0.57 15.36; O149 6.00 0.15 17.63; C150 5.02 -0.72 18.23; H151 5.44 -1.69 18.46; H152 4.13 -0.84 17.60; H153 4.70 -0.22 19.14; O154 8.52 -0.26 16.29; C155 8.78 0.42 17.59; H156 9.82 0.73 17.62; H157 8.14 1.29 17.66; H158 8.57 -0.27 18.40"}, {"state": "CH₃OH", "formula": "CH₄O", "bonded_neighbours_Å": {"H1": "O2 0.96"}, "bader_charges_e": {"H1": 0.56, "O2": -1.11}}, {"state": "HF", "formula": "HF", "bonded_neighbours_Å": {"H1": "F2 0.92"}, "bader_charges_e": {"H1": 0.72, "F2": -0.72}}, {"state": "the surface without its Sn atom and 4 F", "formula": "Sn₂₉F₁₁₆", "other_starts_relaxed_by_dft_lie_higher_by_eV": [0.0, 0.07, 0.16], "bonded_neighbours_Å": {"F82": "Sn4 1.90", "F78": "Sn21 1.90", "F77": "Sn10 1.86", "F79": "Sn20 1.90", "Sn21": "F113 1.88, F78 1.90, F114 1.92, F123 2.08, F112 2.10, F143 2.13", "Sn15": "F92 1.86, F93 1.88, F102 2.00, F124 2.01, F91 2.04", "Sn10": "F77 1.86, F70 1.88, F67 2.00, F68 2.01, F69 2.04", "Sn20": "F105 1.89, F79 1.90, F111 2.02, F75 2.03, F99 2.04, F110 2.04"}, "gap_eV": {"r²SCAN+rVV10": 3.42, "HSE06-D3(BJ)": 4.88}, "dipole_e_Å": 0.05, "positions_Å": "Sn10 7.72 16.62 15.20; Sn15 5.11 9.08 15.18; Sn20 5.14 15.41 11.73; Sn21 2.71 14.12 15.61; F77 7.22 15.30 16.40; F78 4.50 13.52 15.63; F79 5.30 15.49 13.62; F82 8.34 12.18 15.63"}, {"state": "SnF₂(OCH₃)₂", "formula": "SnC₂H₆O₂F₂", "bonded_neighbours_Å": {"Sn1": "F2 1.91, F3 1.91, O4 1.93, O9 1.93"}, "bader_charges_e": {"Sn1": 2.55, "F2": -0.71, "F3": -0.71, "O4": -1.14, "O9": -1.14}, "homo_lumo_gap_eV": {"r²SCAN+rVV10": 4.27, "HSE06-D3(BJ)": 5.52}, "positions_Å": "Sn1 9.37 8.49 8.17; F2 8.71 7.02 9.18; F3 9.67 9.84 9.49; O4 8.08 9.15 6.90; C5 6.93 9.84 7.38; H6 6.40 10.22 6.51; H7 7.20 10.69 8.02; H8 6.26 9.18 7.94; O9 11.01 7.97 7.29; C10 11.98 7.22 8.04; H11 12.42 7.82 8.84; H12 11.55 6.31 8.46; H13 12.76 6.94 7.33"}, {"state": "SnF₄", "formula": "SnF₄", "bonded_neighbours_Å": {"Sn1": "F5 1.88, F4 1.88, F2 1.88, F3 1.88"}, "bader_charges_e": {"Sn1": 2.72, "F5": -0.68}}, {"state": "Si(CH₃)₃(OCH₃)", "formula": "SiC₄H₁₂O", "bonded_neighbours_Å": {"Si1": "O14 1.65, C6 1.86, C10 1.87, C2 1.87"}, "bader_charges_e": {"Si1": 3.05, "C10": -0.73, "O14": -1.42}}, {"state": "SiF(CH₃)₃", "formula": "SiC₃H₉F", "bonded_neighbours_Å": {"Si1": "F2 1.61, C11 1.86, C3 1.86, C7 1.86"}, "bader_charges_e": {"Si1": 3.06, "F2": -0.88, "C11": -0.75}}]}, "run_times": ["r²SCAN+rVV10 relaxation in our DFT code, with the learned potential PET-MAD choosing the steps, 19 runs (145 to 158 atoms): 55 to 668 s each on 16 vCPUs (AMD EPYC, Intel Xeon).", "r²SCAN+rVV10 single point in our DFT code, with a search for lower electronic states, 19 runs (145 to 158 atoms): 74 to 1,157 s each on 16 vCPUs (AMD EPYC, AMD EPYC 9755, Intel Xeon, Intel Xeon 6975P-C).", "search for low forms with the learned potential PET-MAD and D3(BJ), 7 runs (145 to 158 atoms): 1,946 to 8,498 s each on 16 vCPUs (AMD EPYC, Intel Xeon).", "search for low forms with the learned potential PET-MAD and D3(BJ) (150 atoms): 3,029 s on 32 vCPUs (AMD EPYC).", "rev-vdW-DF2 single point in our DFT code, with a search for lower electronic states, 5 runs (145 to 158 atoms): 54 to 217 s each on 16 vCPUs (AMD EPYC, Intel Xeon).", "RPBE single point in our DFT code, with a search for lower electronic states, 5 runs (145 to 158 atoms): 41 to 144 s each on 16 vCPUs (AMD EPYC, AMD EPYC 9755, Intel Xeon).", "HSE06-D3(BJ) single point in our DFT code, with a search for lower electronic states, 2 runs (145 to 150 atoms): 19 to 20 s each on one H200.", "ωB97M-V single point in our DFT code, with a search for lower electronic states, 2 runs (145 to 150 atoms): 34 to 40 s each on one H200.", "HSE06-D3(BJ) single point in our DFT code, with a search for lower electronic states, 2 runs (154 to 158 atoms): 25 to 29 s each on one H100.", "ωB97M-V single point in our DFT code, with a search for lower electronic states, 2 runs (154 to 158 atoms): 45 to 46 s each on one H100.", "search for a molecule's low forms with the learned potential OrbMol-v2, 6 runs (2 to 18 atoms): 9 to 36 s each on 8 vCPUs (AMD EPYC, Intel Xeon).", "r²SCAN+rVV10 relaxation of a molecule in our DFT code, with the learned potential OrbMol-v2 choosing the steps, 6 runs (2 to 18 atoms): 12 to 86 s each on 16 vCPUs (AMD EPYC, Intel Xeon).", "r²SCAN+rVV10 single point of a molecule in our DFT code, with a search for lower electronic states, 6 runs (2 to 18 atoms): 32 to 230 s each on 8 vCPUs (AMD EPYC, Intel Xeon).", "rev-vdW-DF2 single point of a molecule in our DFT code, with a search for lower electronic states, 6 runs (2 to 18 atoms): 18 to 63 s each on 8 vCPUs (AMD EPYC, Intel Xeon).", "RPBE single point of a molecule in our DFT code, with a search for lower electronic states, 6 runs (2 to 18 atoms): 9 to 61 s each on 8 vCPUs (AMD EPYC, Intel Xeon).", "HSE06-D3(BJ) single point of a molecule in our DFT code, with a search for lower electronic states, 3 runs (2 to 14 atoms): 19 to 38 s each on 8 vCPUs (AMD EPYC).", "ωB97M-V single point of a molecule in our DFT code, with a search for lower electronic states, 2 runs (2 to 6 atoms): 66 to 80 s each on 8 vCPUs (AMD EPYC).", "HSE06-D3(BJ) single point of a molecule in our DFT code, with a search for lower electronic states (13 atoms): 12 s on one H100.", "ωB97M-V single point of a molecule in our DFT code, with a search for lower electronic states (13 atoms): 20 s on one H100.", "HSE06-D3(BJ) single point of a molecule in our DFT code, with a search for lower electronic states, 2 runs (5 to 18 atoms): 10 s each on one H200.", "ωB97M-V single point of a molecule in our DFT code, with a search for lower electronic states, 3 runs (5 to 18 atoms): 13 to 20 s each on one H200.", "HSE06-D3(BJ) single point in our DFT code, with a search for lower electronic states (145 atoms): 587 s on 16 vCPUs (Intel Xeon 6975P-C).", "ωB97M-V single point in our DFT code, with a search for lower electronic states (145 atoms): 1,337 s on 16 vCPUs (AMD EPYC).", "a run of our DFT code that needed more memory (14 atoms): 55 s on 8 vCPUs (AMD EPYC).", "r²SCAN+rVV10 single point of the bulk crystal in our DFT code, with a search for lower electronic states (5 atoms): 7 s on 16 vCPUs (AMD EPYC).", "rev-vdW-DF2 single point of the bulk crystal in our DFT code, with a search for lower electronic states (5 atoms): 5 s on 16 vCPUs (AMD EPYC).", "RPBE single point of the bulk crystal in our DFT code, with a search for lower electronic states (5 atoms): 6 s on 16 vCPUs (AMD EPYC).", "HSE06-D3(BJ) single point of the bulk crystal in our DFT code, with a search for lower electronic states (5 atoms): 16 s on one H200.", "ωB97M-V single point of the bulk crystal in our DFT code, with a search for lower electronic states (5 atoms): 18 s on one H100."]}